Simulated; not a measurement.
{"formula": "Na2Zn2S3", "space_group": "C2/c", "property": "relaxed structure and formation energy", "method": {"name": "r²SCAN", "program": "dft", "known_error": "On compounds other than oxides and halides in our tests, it missed measured formation enthalpies by 0.06 eV per atom and volumes by 1.6% on average. Its competing phases and elements may have used any of our builds. Put on one zero, their energies agreed within 0.13 meV per atom in nine of ten, but about one magnetic run in fifty ended in another state."}, "notes": ["A learned potential took the relaxation's first steps, and DFT finished it. No distortion of lower symmetry was looked for, except any that an order of spins or orbitals brings, so the crystal may be unstable against one.", "The hull is built from a list of measured and predicted phases of these elements, in the same method. Most of those were relaxed by a learned potential and then loosely by DFT, which in a few left the potential's cell as it was.", "A label such as Na1 counts that element's sites, in the structure's order.", "The formation energy is relative to bcc Na, hcp Zn and orthorhombic S₈.", "The relaxed crystal is itself among the listed phases, one from the Materials Project.", "The gap in r²SCAN is typically 20 to 30% too narrow, by our tests."], "values": {"formation_energy_eV_per_atom": -1.127, "energy_above_hull_meV_per_atom": 2, "cohesive_energy_eV_per_atom": 3.12, "band_gap_eV": 2.82, "gap_is_direct": true, "least_direct_gap_eV": 2.82, "density_g_per_cm3": 3.19, "volume_Å3_per_atom": 20.32, "magnetic_order": "none", "dimensions_of_bonding": 3, "is_polar": false, "nearest_neighbours_Å": {"Zn–S": 2.32, "Na–S": 2.72}, "neighbours": {"Na1 and Na2": "6 S at 2.84 to 2.98 Å [NaS₆ octahedron, angles 81 to 102°]", "Na3": "5 S (4 at 2.72 to 2.87 and 1 at 3.23 Å) and 1 Na at 3.24 Å", "Zn1": "4 S (1 at 2.32, 2 at 2.36 and 1 at 2.43 Å) and 2 Zn at 2.94 and 3.01 Å [ZnS₄ tetrahedron, angles 99 to 120°]", "Zn2": "4 S at 2.32 to 2.39 Å [ZnS₄ tetrahedron, angles 101 to 119°]", "S1": "2 Zn at 2.32 Å (81° apart) and 4 Na at 2.72 to 2.91 Å", "S2": "3 Zn (2 at 2.36 and 1 at 2.43 Å) and 3 Na (1 at 2.72, 1 at 2.84 and 1 at 2.86 Å)", "S3": "3 Zn (1 at 2.36, 1 at 2.37 and 1 at 2.39 Å) and 4 Na at 2.96 to 3.23 Å"}, "shortest_distances_of_other_pairs_Å": {"Na–Zn": 3.26}, "lowest_mixture_of_other_formulas": [{"formula": "Na4Zn3S5", "space_group": "Pnma", "share_of_atoms": 0.857, "formation_energy_eV_per_atom": -1.154, "structure_is_from": "the Materials Project"}, {"formula": "ZnS", "space_group": "F-43m", "share_of_atoms": 0.143, "formation_energy_eV_per_atom": -0.982, "structure_is_from": "the Materials Project"}], "energy_above_that_mixture_meV_per_atom": 2}, "measured": ["Measured: band gap 3.6 eV (powder, diffuse reflectance)."], "structure": {"cell": {"a": 14.629, "b": 13.044, "c": 6.667, "beta": 116.55}, "sites": [["Na", "4e", 0, 0.0702, 0.25], ["Na", "4e", 0, 0.7821, 0.25], ["Na", "8f", 0.1026, 0.4142, 0.6302], ["Zn", "8f", 0.1836, 0.2331, 0.2599], ["Zn", "8f", 0.2142, 0.0764, 0.7986], ["S", "8f", 0.1137, 0.3814, 0.0588], ["S", "8f", 0.138, 0.2161, 0.5556], ["S", "8f", 0.1525, 0.0743, 0.0728]], "relaxed_in": "r²SCAN", "before_relaxation": {"source": "a calculated one from the Alexandria database", "space_group": "C2/c", "cell": {"a": 14.821, "b": 13.122, "c": 6.752, "beta": 116.66}, "sites": [["Na", "4e", 0, 0.0705, 0.25], ["Na", "4e", 0, 0.7825, 0.25], ["Na", "8f", 0.1028, 0.4145, 0.6337], ["Zn", "8f", 0.1836, 0.233, 0.2603], ["Zn", "8f", 0.2145, 0.0768, 0.7991], ["S", "8f", 0.1137, 0.3814, 0.0574], ["S", "8f", 0.1383, 0.2166, 0.5553], ["S", "8f", 0.1522, 0.074, 0.0714]]}}, "notes_on_the_results": {"notes": ["Through its 6 S, Na1 shares edges with 5 Na and 6 Zn, and corners with 6 Na (Na–S–Na 126 to 138°) and 6 Zn. Through its 6 S, Na2 shares faces with 2 Na, edges with 3 Na and 4 Zn, and corners with 4 Na (Na–S–Na 133 to 141°) and 8 Zn. Through its 5 S, Na3 shares a face with 1 Na, edges with 2 Na and 3 Zn, and corners with 7 Na (Na–S–Na 93 to 141°) and 6 Zn. Through its 4 S, Zn1 shares edges with 3 Na and 2 Zn, and corners with 8 Na and 3 Zn (Zn–S–Zn 110 to 117°). Through its 4 S, Zn2 shares edges with 5 Na and 1 Zn, and corners with 5 Na and 5 Zn (Zn–S–Zn 109 to 117°).", "Learned potentials relaxed some other structures of this formula and put them higher, and DFT didn't calculate them, so one may still be lower. The nearest are in space groups P4_32_12 and P2_1/c, and are estimated to lie about 45 and 50 meV per atom higher.", "No moments survive from a start with parallel spins.", "The band gap is direct, at Γ."]}, "run_times": {"relaxation_and_ground_state": ["The learned potential PET-MAD, first guess at the structure, which DFT may not use (28 atoms): 21 s on 4 vCPUs (AMD EPYC).", "r²SCAN single point, 2 runs (28 atoms): 16 s (80 k-points) and 21 s (18 k-points, spin-polarised) on 16 vCPUs (Intel Xeon).", "r²SCAN relaxation (28 atoms, 18 k-points, 4 steps): 16 s on 16 vCPUs (Intel Xeon).", "r²SCAN single point with band energies (28 atoms, 18 k-points, bands at 50 k-points): 21 s on 16 vCPUs (Intel Xeon).", "r²SCAN single point with band energies (28 atoms, 18 k-points, bands at 5 k-points): 54 s on 4 vCPUs (Intel Xeon).", "Together these used 25 vCPU-minutes."]}}